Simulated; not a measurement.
{"formula": "GaAlAs2", "space_group": "P-4m2", "property": "elastic stiffness", "method": {"name": "r²SCAN, from the stresses under strains of about 1% with the atoms relaxed, at 0 K", "program": "dft", "known_error": "In our tests of r²SCAN on semiconductors and insulators without moments, the bulk modulus was typically 6% from the measured one (167 crystals), and the shear modulus 4%, mostly too high (57)."}, "notes": ["The constants are the independent ones, in Voigt's notation, with x along a and y in the plane of a and b.", "The first three moduli are a polycrystal's, as Hill's means of Reuss's and Voigt's bounds, and they give the sound speeds and the Debye temperature. The hydrostatic bulk modulus is a single crystal's, in the limit of zero pressure. The minimum conductivity is Cahill's estimate of what vibrations alone would carry in the same solid fully disordered, at high temperature, and isn't the crystal's.", "An elastically stable crystal can still have unstable vibrations.", "The remaining notes are on the crystal's structure and ground state.", "The gap in r²SCAN is typically 20 to 30% too narrow, by our tests."], "values": {"bulk_modulus_GPa": 74.2, "shear_modulus_GPa": 46.2, "young_modulus_GPa": 115, "poisson_ratio": 0.24, "elastically_stable": true, "elastic_constants_GPa": {"C11": 144, "C12": 25.6, "C13": 52.9, "C33": 117, "C44": 58.8, "C66": 32.1}, "density_g_per_cm3": 4.48, "hydrostatic_bulk_modulus_GPa": 74.2, "bulk_modulus_bounds_GPa": [74.2, 74.2], "shear_modulus_bounds_GPa": [44.1, 48.2], "universal_anisotropy_index": 0.47, "bulk_over_shear_modulus": 1.61, "young_moduli_along_x_y_z_GPa": [120, 120, 83.8], "linear_compressibilities_along_x_y_z_per_TPa": [4.48, 4.48, 4.51], "longitudinal_sound_speed_km_per_s": 5.5, "transverse_sound_speed_km_per_s": 3.21, "mean_sound_speed_km_per_s": 3.56, "debye_temperature_K": 374, "minimum_lattice_thermal_conductivity_W_per_m_K": 0.82}, "structure": {"cell": {"a": 4.014, "c": 5.667}, "sites": [["Ga", "1a", 0, 0, 0], ["Al", "1c", 0.5, 0.5, 0.5], ["As", "2g", 0, 0.5, 0.2506]], "relaxed_in": "r²SCAN", "starting_structure": "a calculated one from the Open Quantum Materials Database"}, "ground_state": {"method": "r²SCAN", "program": "dft", "energy_above_hull_meV_per_atom": 4, "magnetic_order": "none"}, "run_times": {"this_property": ["r²SCAN relaxation in a fixed cell for the elastic constants, 4 runs (4 atoms, 245 k-points): from 11 s (1 step) to 26 s (4 steps) on 4 vCPUs, summing to 74 s."]}}